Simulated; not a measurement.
{"formula": "CuNi2Mn3(PO4)6", "space_group": "P1", "property": "orbital make-up of the electronic states", "method": {"name": "r²SCAN+U (U = 3 eV on Cu, 2.4 eV on Ni and 1.7 eV on Mn), with Löwdin's projections of the states", "program": "our DFT code", "known_error": "In our tests on eleven compounds of Cr to Ni, VASP's U, which acts on other orbitals than our DFT code's, gave the d states 1 to 9 points more of the valence edge, in one made the lowest empty state another band's, and moved the d states' centre up by up to 0.4 eV and the anion's p down by up to 0.6 in the five where those were compared, while another choice of orbitals often changes a share by 10 to 60% of itself."}, "notes": ["Our DFT code projects the states on free atoms' orbitals, made orthogonal by Löwdin's method, and our own script averages over energy, so counts and shares are approximate.", "A shell's centre is the mean energy of the middle 80% of its filled states, over all its element's atoms, and its marks are the means around their 10% and 90% points. Its count includes its share of the bonds, so a formally empty shell has one too.", "What a shell has below the lowest energy that is counted, as in the 2s bands of N, O and F, is left out, so its count can be short.", "Energies are from the valence-band top, and states are counted down to −12 eV. A shell may have gaps between its marks, so its centre is a mean and needn't be a level. Weight in a distant band can pull a mark far out, and the centre too.", "The U lowers the filled states of the shell that it acts on and raises the empty ones, so these figures depend on its size.", "The shares of the highest filled and the lowest empty state are means over any states that are degenerate with them. Those within 0.3 eV can differ, since a flatter band nearby can outweigh that state.", "The rest of the states lies in shells that aren't named, such as most elements' outer s, or in no orbital, as between the atoms. Most metals' empty p shells aren't projected on, so their neighbours' counts and shares take in part of that weight.", "The remaining notes are on the crystal's structure and ground state.", "In our tests on ten oxides and oxychlorides of divalent Cu, the gap in r²SCAN with a U missed measured ones by 0.4 eV on average, and was from 1.0 too narrow to 0.4 too wide.", "r²SCAN+U can choose the wrong magnetic order, or give one to a crystal that really has none.", "Where Cu is beyond divalent, the gap and the moments can be false: r²SCAN with a U gave both to LaCuO₃, whose films are paramagnetic metals (Wang et al., arXiv:2504.07369, 2025).", "With a U, an order of the d orbitals can distort a crystal far more than it really does."], "caution": "The crystal's structure or ground state is in some doubt; see the notes after the results.", "structure": {"cell": {"a": 8.243, "b": 8.268, "c": 8.321, "alpha": 60.92, "beta": 60.72, "gamma": 61.29}, "sites": [["Cu", "1a", 0, 0, 0], ["Ni", "1a", 0.1379, 0.1327, 0.1466], ["Ni", "1a", 0.639, 0.6346, 0.6442], ["Mn", "1a", 0.282, 0.2769, 0.2857], ["Mn", "1a", 0.4949, 0.4947, 0.506], ["Mn", "1a", 0.7808, 0.7781, 0.7887], ["P", "1a", 0.1022, 0.6727, 0.4028], ["P", "1a", 0.1845, 0.5936, 0.9013], ["P", "1a", 0.3919, 0.0961, 0.6849], ["P", "1a", 0.5997, 0.8892, 0.1863], ["P", "1a", 0.6763, 0.3918, 0.1094], ["P", "1a", 0.8913, 0.1832, 0.6015], ["O", "1a", 0.0132, 0.6356, 0.8449], ["O", "1a", 0.0639, 0.1829, 0.4033], ["O", "1a", 0.1104, 0.8657, 0.2437], ["O", "1a", 0.1346, 0.5111, 0.3388], ["O", "1a", 0.1739, 0.746, 0.954], ["O", "1a", 0.1894, 0.3916, 0.0685], ["O", "1a", 0.2252, 0.0974, 0.8787], ["O", "1a", 0.2444, 0.6067, 0.5057], ["O", "1a", 0.3351, 0.1277, 0.5199], ["O", "1a", 0.3917, 0.5545, 0.7388], ["O", "1a", 0.3998, 0.0584, 0.1935], ["O", "1a", 0.4822, 0.2458, 0.6315], ["O", "1a", 0.5198, 0.3239, 0.1338], ["O", "1a", 0.5529, 0.8898, 0.7079], ["O", "1a", 0.5589, 0.7311, 0.3938], ["O", "1a", 0.5988, 0.4895, 0.2585], ["O", "1a", 0.6321, 0.8307, 0.0214], ["O", "1a", 0.7004, 0.5511, 0.9015], ["O", "1a", 0.7342, 0.3899, 0.5551], ["O", "1a", 0.7633, 0.9381, 0.1625], ["O", "1a", 0.8316, 0.0136, 0.6435], ["O", "1a", 0.8692, 0.2335, 0.1192], ["O", "1a", 0.8921, 0.6958, 0.5621], ["O", "1a", 0.9386, 0.1743, 0.7561]], "relaxed_in": "r²SCAN+U (U = 3 eV on Cu, 2.4 eV on Ni and 1.7 eV on Mn)", "starting_structure": "a calculated one from the Materials Project"}, "values": {"filled_shells": {"Cu 3d": {"electrons_per_atom": 9.1, "centre_eV": -3.25, "lower_mark_eV": -5.8, "upper_mark_eV": -0.9}, "Ni 3d": {"electrons_per_atom": 8.2, "centre_eV": -3.51, "lower_mark_eV": -6.1, "upper_mark_eV": -2.0}, "Mn 3d": {"electrons_per_atom": 4.8, "centre_eV": -5.18, "lower_mark_eV": -7.8, "upper_mark_eV": -2.1}, "P 3p": {"electrons_per_atom": 1.0, "centre_eV": -6.0, "lower_mark_eV": -7.8, "upper_mark_eV": -2.9}, "O 2p": {"electrons_per_atom": 5.0, "centre_eV": -3.87, "lower_mark_eV": -7.9, "upper_mark_eV": -1.2}}, "shares_within_0.3_eV_of_the_valence_band_top_percent": {"O 2p": 47, "Cu 3d": 43, "Mn 3d": 2, "P 3p": 2, "Ni 3d": 1, "the rest": 5}, "shares_within_0.3_eV_of_the_conduction_band_bottom_percent": {"Mn 3d": 57, "O 2p": 29, "P 3p": 2, "the rest": 11}, "shares_of_the_highest_filled_state_percent": {"O 2p": 48, "Cu 3d": 43, "Mn 3d": 2, "P 3p": 1, "Ni 3d": 1, "the rest": 5}, "shares_of_the_lowest_empty_state_percent": {"Mn 3d": 59, "O 2p": 26, "P 3p": 3, "the rest": 12}, "other_spins_edge_below_the_valence_band_top_eV": 0.43, "other_spins_edge_above_the_conduction_band_bottom_eV": 0.93, "top_and_bottom_have_opposite_spins": true}, "ground_state": {"method": "r²SCAN+U", "program": "our DFT code", "energy_above_hull_meV_per_atom": 57, "magnetic_order": "ferrimagnetic", "kind_of_order_is_decided_in_this_method": false}, "notes_on_the_results": {"notes": ["The remaining notes are on the crystal's structure and ground state.", "The crystal's relaxation began in space group R3 with 36 atoms in the primitive cell, and didn't keep that symmetry.", "The magnetic order is undecided, since the lowest states are too close to rank with confidence.", "The gap depends on the order: in r²SCAN+U and on the same k-points, another state, with opposed spins and no net moment, has a gap that is 0.26 eV wider.", "The electrons with a U may settle in several states, and this is the lowest that a search found in this cell."]}, "run_times": {"this_property": ["Our DFT code, r²SCAN+U single point with density of states (36 atoms, 5×5×5 k-mesh, 8×8×8 k-mesh for the density of states, spin-polarised): 12 min on 16 vCPUs (AMD EPYC)."]}}